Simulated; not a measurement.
{"formula": "Sr2Bi", "space_group": "I4/mmm", "property": "orbital make-up of the electronic states", "method": {"name": "r²SCAN+rVV10, with Löwdin's projections of the states", "program": "our DFT code", "known_error": "In our tests on 61 crystals, our DFT code and VASP agreed within 0.05 eV on a centre and 1 point on a share nine times in ten, but another choice of orbitals often changes a share by 10 to 60% of itself, and typically moves a centre by 0.1 eV, or by 0.3 for an early metal's d and 0.7 for a metal's p."}, "notes": ["Our DFT code projects the states on free atoms' orbitals, made orthogonal by Löwdin's method, and our own script averages over energy, so counts and shares are approximate.", "A shell's centre is the mean energy of the middle 80% of its filled states, over all its element's atoms, and its marks are the means around their 10% and 90% points. Its count includes its share of the bonds, so a formally empty shell has one too.", "Energies are from the Fermi level, and states are counted down to −17 eV. A shell may have gaps between its marks, so its centre is a mean and needn't be a level. Weight in a distant band can pull a mark far out, and the centre too.", "Densities of states are of both spins, and are converged to about 5%, except beside narrow peaks and in dips. Those at the Fermi level are averaged over about 0.1 eV, so beside a steep edge they take in its tail.", "The rest of the states lies in shells that aren't named, such as most elements' outer s, or in no orbital, as between the atoms. Most metals' empty p shells aren't projected on, so their neighbours' counts and shares take in part of that weight.", "The empty d shell of Sr is projected on for the shares, and not for the counts.", "The d shell of Sr is wide enough to take in part of the neighbours' states, so its weight at the Fermi level can be too high.", "These states are calculated without spin–orbit coupling, which would split Bi 6p."], "structure": {"cell": {"a": 5.083, "c": 17.988}, "sites": [["Sr", "4c", 0, 0.5, 0], ["Sr", "4e", 0, 0, 0.1771], ["Bi", "4e", 0, 0, 0.3646]], "relaxed_in": "r²SCAN+rVV10", "starting_structure": "a calculated one from the Materials Project"}, "values": {"filled_shells": {"Bi 6s": {"electrons_per_atom": 1.8, "centre_eV": -10.82, "lower_mark_eV": -11.0, "upper_mark_eV": -10.3}, "Bi 6p": {"electrons_per_atom": 4.9, "centre_eV": -2.29, "lower_mark_eV": -3.3, "upper_mark_eV": -1.6}}, "states_at_the_fermi_level_per_eV_per_atom": 0.29, "mean_states_per_eV_per_atom_in_ranges_from_the_fermi_level": {"−1.5 to 0 eV": 0.24, "−0.3 to 0 eV": 0.29, "0 to 0.3 eV": 0.21, "0 to 1.5 eV": 0.75}, "shares_at_the_fermi_level_percent": {"Sr 4d": 62, "Bi 6p": 6, "Bi 6s": 1, "the rest": 32}, "states_at_the_fermi_level_per_eV_per_atom_of_its_element": {"Sr 4d": 0.27, "Bi 6s": 0.007, "Bi 6p": 0.052}}, "ground_state": {"method": "r²SCAN+rVV10", "program": "our DFT code", "energy_above_hull_meV_per_atom": 25, "magnetic_order": "none"}, "notes_on_the_results": {"notes": ["Within 1.5 eV of the Fermi level the density of states, per eV and atom and averaged over about 0.1 eV, is highest (1.27) at the upper end of that range. Within 1.5 eV of the Fermi level it is lowest (0.093) at −1.25 eV."]}, "run_times": {"this_property": ["Our DFT code, r²SCAN+rVV10 single point with density of states, 2 runs (6 atoms, 7×7×7 k-mesh, 14×14×14 k-mesh for the density of states): 18 to 27 s each on 16 vCPUs.", "Of these, the runs added for the analysis of the shells used 7.2 vCPU-minutes.", "Of these, the runs added for the analysis of the Fermi level used 4.8 vCPU-minutes."]}}